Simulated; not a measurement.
{"formula": "Pb3GeO5", "space_group": "P2_1", "property": "point defect", "of": {"defect": "Pb vacancy", "site": ["Pb", "2a", 0.0058, 0, 0.019]}, "method": {"name": "r²SCAN supercell at one k-point, searched from several starting structures in PBEsol, corrected for its size, and set against HSE06's band edges", "program": "VASP 6.6.1, with our DFT code for the band edges and the permittivity, and pydefect 0.10.1 for the correction", "known_error": "This sort of defect wasn't checked systematically, but donors' levels deeper than 0.1 eV were 0.4 eV from measured ones on average, and anion vacancies' 0.6 eV, and localised holes were up to 0.8 eV too deep; formation energies were 0.5 eV off for Schottky and Frenkel pairs, nearly all in halides, and a like calculation of neutral oxygen vacancies was 0.8 eV off."}, "notes": ["Only the nearest neighbours are listed, so longer bonds may be left out. In such a compound of Pb, HSE06's gap may be too wide as well as too narrow, and the levels' depths err with it. The edges' error also passes into the formation energies of charged states, and of those with a shallow or localised carrier.", "The remaining notes are on the crystal's structure and ground state.", "The gap in r²SCAN is typically 20 to 30% too narrow, by our tests.", "With spin–orbit coupling a gap in r²SCAN is usually too narrow, so it needn't be nearer the real one than the gap without."], "caution": "Some of these results are doubtful; see the notes after them.", "structure": {"cell": {"a": 5.314, "b": 10.552, "c": 5.543, "beta": 93.17}, "sites": [["Pb", "2a", 0.0058, 0, 0.019], ["Pb", "2a", 0.0146, 0.7332, 0.4953], ["Pb", "2a", 0.476, 0.2487, 0.0526], ["Ge", "2a", 0.4758, 0.0082, 0.5536], ["O", "2a", 0.1248, 0.6936, 0.8933], ["O", "2a", 0.2, 0.5434, 0.4029], ["O", "2a", 0.3332, 0.0691, 0.8109], ["O", "2a", 0.3296, 0.0904, 0.3058], ["O", "2a", 0.4265, 0.8446, 0.5323]], "relaxed_in": "r²SCAN", "starting_structure": "a measured one from the Crystallography Open Database"}, "values": {"host_band_gap_eV": 3.31, "stable_charges": [2, -1, -2], "further_charges_may_be_stable": true, "transition_levels": [{"charges": "+2/-1", "above_valence_band_eV": 0.88, "below_conduction_band_eV": 2.42}, {"charges": "-1/-2", "above_valence_band_eV": 0.9, "below_conduction_band_eV": 2.41, "kind": "hole localised at the defect"}], "formation_energy_with_fermi_level_at_valence_band_top_eV": {"+2": 0.99, "+1": 2.06, "0": 2.76, "-1": 3.64, "-2": 4.54}, "formation_energy_with_fermi_level_in_mid_gap_eV": 1.23, "growth_for_these_energies": {"favours_the_defect": "most", "chemical_potentials_from_elements_at_0_K_eV": {"Pb": -1.41}, "in_equilibrium_with": ["O₂ gas at 1000 K and 1 bar", "solid Pb₅Ge₃O₁₁ from the Materials Project"]}, "opposite_growth": {"chemical_potentials_from_elements_at_0_K_eV": {"Pb": 0.0}, "in_equilibrium_with": ["elemental Pb"], "adds_to_formation_energy_eV": 1.41}, "unpaired_electrons": {"+2": 0, "-1": 1, "-2": 0}, "capture_of_a_carrier": {"charge_before": 2, "captures": "electron", "zero_phonon_line_eV": 2.24, "relaxation_energy_eV": 0.56, "mean_phonon_energy_meV": 51, "huang_rhys_factor": null, "classical_barrier_to_nonradiative_capture_eV": 1.26, "emission_peak_if_radiative_eV": 1.68, "emission_width_at_300_K_eV": 0.46}}, "ground_state": {"method": "r²SCAN", "program": "our DFT code", "energy_above_hull_meV_per_atom": 0, "magnetic_order": "none"}, "notes_on_the_results": {"notes": ["Charges from +2 to −2 were calculated, in a supercell of 72 atoms whose images lie 11.1 Å apart. There, at one mean-value k-point, away from Γ, VASP relaxed 36 defect structures with PBEsol, and then, with r²SCAN, the best at each charge that the defect held. A relaxation stops, often at its first step in the second functional, once it is predicted to gain under 4 meV more in the first or 8 meV in the second, and that gain is counted. One that runs out of steps may have up to 50 meV left. The size correction (after Kumagai and Oba) uses a static permittivity of 12 to 28 by axis. Of three sites it is on the one that is lowest at a charge of −2, by 0.06 and 0.12 eV in PBEsol. Its other charges were started only there, and on another site its levels may differ.", "Aligned by the mean electrostatic potential, HSE06's valence-band top lies 0.41 eV below r²SCAN's, and its conduction-band bottom 0.14 eV above r²SCAN's, whose gap is 2.76 eV with the supercell's settings. These values leave out spin–orbit coupling, which narrows the ground state's gap by 0.17 eV. Unless it is said below, a deep level stays put while those edges move, so its depth changes by that edge's shift.", "The level (+2/−1) takes more than one electron at once (negative U), and there the charge +1 lies 0.19 eV higher and 0 lies 0.00 eV higher. At the level (−1/−2) the hole is localised on and around one Pb (one with 3 O neighbours). Its energy is taken from the orbital that it empties, in the distorted cell with that orbital filled, since r²SCAN would spread it out, and moves with the valence-band top from r²SCAN to HSE06. In our tests holes that spread this far over their neighbours came out 0.2 to 0.3 eV too deep in a cell of the usual size.", "At a charge of −2, its 4 nearest O (at first 2.22 to 2.57 Å away) move by 0.1 to 0.4 Å outwards. At a charge of +2, one O atom nearby moves 2.1 Å away from the site, and then has 2 Pb at 2.09 to 2.19 Å. At a charge of −1 the defect has the localised hole. 28% of its orbital is on one Pb, with 50% in all on four O nearby. The Pb's 3 bonds to O, of 2.24 to 2.31 Å, shorten by between 0.04 and 0.09 Å.", "At a charge of 0 it or the atoms near it can rearrange, but the best such structure that was found misses being stable by 0.00 eV where it comes nearest: one O atom nearby moves 1.0 Å, and then has 3 Pb at 2.13 to 2.42 Å, while 2 other O atoms move 0.5 Å.", "At a charge of +2 the defect can capture an electron from the conduction-band bottom, which frees 2.24 eV. The atoms then move, by 5.1 amu^½ Å in mass-weighted distance, and give 0.56 eV to phonons, so the emission peaks at 1.68 eV. Of that relaxation, 0.13 eV is the correction for the cell's size, mostly for the ions' polarisation beyond it. The motion and its forces are only those within the cell. By the forces that set off that motion, the phonons' mean energy is 51 meV, and so the Huang–Rhys factor is 11. That makes the band 0.40 eV wide at half its height in the cold, and 0.46 eV at 300 K. The two states' parabolas cross 1.3 eV up, which is the classical barrier to capture without light. Any error in HSE06's gap passes into these energies. This capture is at the level (+2/+1), 1.07 eV above the valence-band top and 2.24 eV below the conduction-band bottom. That isn't among the levels above, since the state at a charge of +1 misses being stable by 0.19 eV where it comes nearest. In that state, with one unpaired electron and 69% of the atoms' spin on one Pb and three O, one O atom nearby moves 2.0 Å, and then has 3 Pb at 2.10 to 2.56 Å. Stiff modes rule the phonons' mean energy, and far softer ones the atoms' motion, so that Huang–Rhys factor can't be trusted. In our tests in GaN, this method's emission peaks were 0.15 to 0.9 eV too low.", "At a charge of +2 at least one starting structure didn't settle, or rearranged the whole cell, and is left out. At a charge of 0 or above, the vacancy's holes can bond the anions around it in many ways. So further starting structures brought those anions together, or moved one towards the empty site. The most promising new structures, if any, were also relaxed in r²SCAN, and count where it finds them clearly lower. A still lower one isn't ruled out.", "By this method a hole also traps itself in the perfect crystal, by 0.31 eV, so no more than the rest of its depth binds it to the defect.", "O₂ is taken as no richer than at 1000 K and 1 bar, and all else is at 0 K. With the Fermi level less than 1.04 eV below the conduction-band bottom its energy is below zero, so it would form until it had pushed the Fermi level back.", "The remaining notes are on the crystal's structure and ground state.", "Learned potentials relaxed some other structures of this formula and put them higher, and DFT didn't calculate them, so one may still be lower."]}, "run_times": {"this_property": ["Our DFT code, r²SCAN single point (18 atoms, 36 k-points): 20 s on 4 vCPUs (Intel Xeon 6975P-C).", "Our DFT code, HSE06 single point with band energies (18 atoms, 45 k-points, bands at 2 k-points): 2.7 min on 16 vCPUs (AMD EPYC).", "Our DFT code, r²SCAN single point with band energies (18 atoms, 64 k-points, bands at 4 k-points): 16 s on 4 vCPUs (AMD EPYC).", "Our DFT code, r²SCAN DFPT Γ-point phonons, permittivity and Born charges with their ground state (18 atoms, 48 k-points, further k-points of its own for the field's response): 83 s on 16 vCPUs (AMD EPYC).", "pydefect, finite-size charge corrections, 41 runs: 2 to 5 s each on 4 vCPUs, summing to 1.7 min.", "Its runs, timed or not, include those on the perfect crystal, and any on an element, but not those behind its hull of competing phases."]}}